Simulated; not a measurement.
{"material": "amorphous SiO₂/largely crystalline HfO₂ with an oxide layer of 75% W and 25% Na", "family": "dipole layers between amorphous silica and largely crystalline hafnia", "design": {"dopant": "W", "codopant": "Na", "share": 25}, "added_cations_1e14_per_cm2": {"Na": 1.81, "W": 5.44}, "method": "Learned potentials made this structure. NEP89 quenched the two films, and PET-MAD relaxed them, and then, with every mass set to 25 u, melted the middle of the stack at 5000 K, held it at 3200 K for 4.5 ps, cooled it to 1400 K in 9 ps and then to 100 K, and relaxed it. r²SCAN at 500 eV (PAW, Γ point, dipole correction) then relaxed it for up to 12 steps, towards 0.12 eV/Å. Atoms tagged 0 stayed where the potentials put them, and those tagged 2 moved as one body. The undoped stacks' and crystalline oxides' values were calculated beforehand in the DFT code, with the same PAW files. A threshold shift is the vacuum step of a blank, which is the same stack with a layer of HfO₂, less this stack's.", "check_against_measurements": "This method missed its check: for six elements, differences between mean shifts were 0.32 V off, where 0.25 was allowed and predicting no change gives 0.44. That supports a large change's direction, and not its size. The other quantities are unchecked. No measured shift was compared for Na. No measured shift was compared for W.", "limits": "There is no silicon channel, gate metal or fixed charge, and the layer was put at the interface by hand. The potentials have no explicit long-range electrostatics. PET-MAD's energies favour large dipoles more than r²SCAN's do, so it probably exaggerates differences between layers. The slab's free faces can set its gap. The melt's height is fixed by an assumed volume for each oxide, which the added thickness mostly repeats.", "note": "This is one small glass. Its step scatters from glass to glass by 0.6 to 1.2 V, depending on the layer, so only the mean of many is a prediction. A state's shares are as the DFT code divides it among the atoms, and another division would give other shares.", "zero_of_the_shifts": "The blank only adds HfO₂ to HfO₂, which should shift nothing, yet its vacuum step lies 0.26 ± 0.05 V from that of the stack with no layer, for an unknown cause. So the zero of these shifts is unsure by about that much, and those from the blank were mostly more negative than the measured ones.", "threshold_shift_of_all_cells_V": {"mean": -0.614, "standard_error": 0.08, "cells": 126, "mean_from_the_stack_with_no_layer": -0.355}, "r2SCAN": {"vacuum_step_hafnia_less_silica_eV": 0.376, "slab_gap_eV": 2.276, "highest_filled_state_shares": {"O": 0.96, "Si": 0.0, "Hf": 0.04, "Na": 0.0, "W": 0.0}, "lowest_empty_state_shares": {"O": 0.37, "Si": 0.0, "Hf": 0.01, "Na": 0.0, "W": 0.62}, "threshold_shift_V": -1.869, "largest_force_left_eV_per_angstrom": 0.516, "dopants": {"Na": {"effective_coordination_number": 3.32, "oxygen_bond_angstrom": 2.476, "share_of_its_oxygens_on_Si": 0.14, "share_of_its_oxygens_on_Hf": 0.43}, "W": {"effective_coordination_number": 4.44, "oxygen_bond_angstrom": 1.83, "share_of_its_oxygens_on_Si": 0.0, "share_of_its_oxygens_on_Hf": 0.73}}, "Si_O_Si_bridges": 48, "oxygens_on_one_Si": 0, "O_O_bonds": 0}, "HSE06_on_that_structure": {"vacuum_step_hafnia_less_silica_eV": 0.372, "slab_gap_eV": 3.287}, "structure_from_the_learned_potentials": {"cell_angstrom": [10.5, 10.5, 30.0], "elements": "O Si Si O O Si Si O O Si O O Si O O O O O Si O O O O O O O O O Si O O Si O O O Si Si O O O Si O O O Si O O Si O O Si Si Si O Si O O O O Si O O Si Si Si O Si Si O O O O Hf Hf O Hf Hf O O O Hf Hf O O O O O O O O O O Hf O O O Hf Hf Hf O O O O O O Hf O Hf O O O O O O O O O Hf Hf Hf O O O Hf O O O Hf O O Hf Hf Hf O O Hf O O Hf O O Hf O Hf O O O Na O O O O O W Na O O W O O O O W O O W W O O O W", "tags": "100010111110100100110000101010101110111100001000010111000110101000100110121112112212122212122221121221112221121211222221211111121211212222111122111111111111111111111111111", "positions_angstrom": [[10.307, 0.056, 9.912], [2.773, 7.508, 5.996], [5.548, 6.995, 6.8], [3.584, 1.217, 7.741], [2.578, 1.36, 10.1], [3.217, 6.475, 8.506], [10.372, 5.023, 10.511], [2.951, 2.85, 12.135], [4.433, 10.066, 9.824], [4.652, 9.764, 11.427], [8.24, 2.54, 9.112], [2.497, 7.604, 7.595], [2.481, 1.324, 11.725], [8.548, 8.969, 5.838], [0.393, 4.509, 6.574], [10.376, 8.965, 12.088], [6.854, 7.806, 7.312], [10.115, 5.268, 8.937], [3.948, 1.031, 9.277], [4.522, 8.17, 11.762], [9.142, 8.653, 8.408], [6.147, 5.694, 6.038], [2.276, 0.732, 5.608], [8.913, 0.657, 7.375], [1.36, 4.456, 10.82], [10.33, 0.14, 5.231], [0.952, 0.907, 12.147], [8.212, 4.478, 7.282], [10.234, 0.008, 11.537], [4.796, 1.503, 5.458], [9.158, 4.091, 11.034], [2.027, 4.667, 6.528], [3.04, 6.814, 10.045], [8.765, 0.352, 12.045], [5.136, 2.068, 9.692], [0.05, 9.358, 8.828], [5.301, 3.672, 9.447], [3.481, 0.115, 12.202], [6.096, 10.312, 11.902], [1.989, 7.683, 12.172], [6.69, 4.342, 6.739], [7.545, 0.778, 5.114], [4.416, 7.71, 5.844], [2.776, 3.269, 6.118], [7.353, 0.619, 11.302], [5.593, 3.934, 7.881], [2.401, 5.958, 5.56], [9.656, 5.201, 7.39], [9.346, 6.672, 6.779], [7.245, 2.222, 11.52], [8.824, 0.057, 5.843], [2.905, 4.265, 11.311], [0.65, 7.799, 11.267], [0.854, 8.264, 9.739], [1.202, 10.078, 5.936], [2.55, 5.073, 8.016], [4.798, 6.534, 8.16], [10.257, 6.444, 11.337], [3.92, 4.244, 10.041], [6.364, 1.635, 5.872], [6.589, 4.298, 10.224], [6.475, 1.238, 7.454], [7.853, 3.312, 10.498], [3.366, 1.736, 6.225], [7.773, 1.135, 8.437], [0.888, 9.844, 7.526], [3.372, 7.041, 11.607], [8.456, 7.984, 7.104], [6.737, 3.186, 5.626], [3.49, 5.527, 12.192], [7.452, 0.197, 9.72], [1.851, 8.677, 5.342], [2.526, 5.333, 19.178], [4.523, 2.093, 24.46], [1.118, 1.406, 19.706], [9.775, 0.527, 19.552], [1.056, 3.068, 20.838], [2.772, 0.944, 24.884], [4.603, 8.212, 17.54], [2.801, 1.53, 14.393], [2.77, 10.01, 23.356], [6.275, 10.009, 23.355], [2.842, 3.31, 19.048], [4.522, 3.346, 22.878], [5.75, 9.895, 19.729], [6.275, 8.636, 24.825], [9.773, 8.635, 24.836], [8.034, 8.598, 22.873], [0.635, 4.36, 19.16], [2.77, 6.197, 24.885], [3.793, 2.545, 16.781], [4.523, 0.621, 23.069], [9.77, 4.755, 23.361], [8.022, 5.874, 23.065], [6.274, 0.944, 24.883], [10.354, 6.067, 15.054], [6.333, 5.54, 19.177], [4.522, 7.343, 24.456], [4.471, 3.388, 20.702], [1.014, 8.597, 22.873], [8.025, 3.348, 22.876], [9.599, 2.106, 20.965], [3.241, 1.859, 21.074], [10.05, 4.63, 21.279], [1.022, 0.624, 23.067], [2.769, 4.757, 23.363], [4.521, 5.871, 23.07], [4.012, 0.209, 20.207], [4.419, 5.53, 19.692], [6.274, 3.385, 24.831], [2.654, 9.545, 21.089], [8.024, 0.624, 23.064], [6.933, 7.321, 19.153], [5.993, 1.947, 20.849], [1.021, 3.346, 22.88], [2.768, 8.636, 24.824], [6.272, 6.196, 24.883], [8.024, 2.091, 24.458], [6.272, 4.758, 23.36], [6.59, 9.016, 18.198], [4.523, 8.596, 22.873], [9.908, 9.894, 21.221], [2.636, 4.491, 21.238], [7.733, 2.898, 20.699], [9.569, 7.178, 20.694], [9.48, 3.764, 16.465], [8.01, 8.037, 16.637], [8.024, 7.343, 24.456], [3.57, 7.601, 14.908], [9.768, 3.383, 24.834], [0.881, 8.537, 20.774], [8.8, 1.969, 16.925], [1.019, 7.344, 24.457], [8.578, 9.78, 18.305], [9.769, 6.192, 24.885], [9.773, 10.005, 23.358], [9.772, 0.94, 24.886], [1.02, 5.872, 23.069], [2.018, 1.813, 17.95], [8.217, 1.888, 18.863], [1.365, 6.737, 19.934], [9.984, 8.454, 17.386], [2.772, 3.386, 24.836], [1.021, 2.09, 24.462], [7.548, 8.846, 13.876], [8.507, 0.805, 15.332], [5.502, 3.346, 18.655], [9.108, 7.223, 13.564], [9.9, 9.147, 15.501], [0.05, 1.184, 17.477], [6.002, 5.282, 17.092], [0.485, 9.313, 18.966], [9.94, 6.534, 18.046], [7.958, 9.519, 15.414], [1.5, 9.364, 14.395], [6.838, 2.643, 16.343], [3.316, 0.43, 18.408], [9.831, 5.735, 19.709], [1.941, 4.373, 14.248], [2.889, 5.855, 17.204], [9.85, 3.663, 13.766], [4.682, 3.91, 15.033], [2.992, 3.107, 15.066], [1.679, 8.432, 16.757], [8.254, 4.71, 19.405], [3.232, 7.556, 16.6], [0.125, 4.342, 15.125], [6.442, 9.993, 16.361], [6.335, 4.515, 21.096], [1.492, 3.164, 16.269], [5.465, 3.576, 16.836]]}, "structure_after_r2SCAN": {"cell_angstrom": [10.5, 10.5, 30.0], "elements": "O Si Si O O Si Si O O Si O O Si O O O O O Si O O O O O O O O O Si O O Si O O O Si Si O O O Si O O O Si O O Si O O Si Si Si O Si O O O O Si O O Si Si Si O Si Si O O O O Hf Hf O Hf Hf O O O Hf Hf O O O O O O O O O O Hf O O O Hf Hf Hf O O O O O O Hf O Hf O O O O O O O O O Hf Hf Hf O O O Hf O O O Hf O O Hf Hf Hf O O Hf O O Hf O O Hf O Hf O O O Na O O O O O W Na O O W O O O O W O O W W O O O W", "tags": "100010111110100100110000101010101110111100001000010111000110101000100110121112112212122212122221121221112221121211222221211111121211212222111122111111111111111111111111111", "positions_angstrom": [[10.279, 0.056, 9.898], [2.773, 7.508, 5.996], [5.548, 6.995, 6.8], [3.584, 1.217, 7.741], [2.57, 1.391, 10.12], [3.217, 6.475, 8.506], [10.363, 5.032, 10.512], [2.922, 2.886, 12.141], [4.406, 10.073, 9.829], [4.612, 9.777, 11.438], [8.245, 2.535, 9.108], [2.497, 7.604, 7.595], [2.452, 1.357, 11.763], [8.548, 8.969, 5.838], [0.393, 4.509, 6.574], [10.389, 8.998, 12.097], [6.854, 7.806, 7.312], [10.115, 5.268, 8.937], [3.922, 1.044, 9.293], [4.452, 8.186, 11.784], [9.142, 8.653, 8.408], [6.147, 5.694, 6.038], [2.276, 0.732, 5.608], [8.913, 0.657, 7.375], [1.363, 4.5, 10.817], [10.33, 0.14, 5.231], [0.891, 0.996, 12.087], [8.212, 4.478, 7.282], [10.222, 0.023, 11.53], [4.796, 1.503, 5.458], [9.183, 4.052, 11.044], [2.027, 4.667, 6.528], [3.041, 6.812, 10.04], [8.735, 0.315, 12.043], [5.128, 2.072, 9.689], [0.05, 9.358, 8.828], [5.305, 3.672, 9.455], [3.477, 0.163, 12.2], [6.084, 10.28, 11.896], [1.919, 7.598, 12.172], [6.69, 4.342, 6.739], [7.545, 0.778, 5.114], [4.416, 7.71, 5.844], [2.776, 3.269, 6.118], [7.332, 0.599, 11.297], [5.593, 3.934, 7.881], [2.401, 5.958, 5.56], [9.656, 5.201, 7.39], [9.346, 6.672, 6.779], [7.237, 2.204, 11.51], [8.824, 0.057, 5.843], [2.903, 4.277, 11.313], [0.587, 7.795, 11.277], [0.842, 8.268, 9.749], [1.202, 10.078, 5.936], [2.55, 5.073, 8.016], [4.798, 6.534, 8.16], [10.192, 6.45, 11.299], [3.934, 4.264, 10.049], [6.364, 1.635, 5.872], [6.605, 4.288, 10.225], [6.475, 1.238, 7.454], [7.864, 3.296, 10.502], [3.366, 1.736, 6.225], [7.773, 1.135, 8.437], [0.888, 9.844, 7.526], [3.324, 7.039, 11.61], [8.456, 7.984, 7.104], [6.737, 3.186, 5.626], [3.485, 5.531, 12.21], [7.437, 0.193, 9.709], [1.851, 8.677, 5.342], [1.652, 4.603, 19.695], [3.554, 1.389, 24.898], [0.204, 0.834, 20.05], [8.862, -0.121, 19.962], [-0.05, 2.415, 21.285], [1.802, 0.241, 25.322], [3.564, 7.602, 18.016], [2.435, 1.498, 14.276], [1.8, 9.306, 23.795], [5.306, 9.305, 23.793], [2.005, 2.682, 19.316], [3.553, 2.642, 23.317], [4.648, 9.436, 19.873], [5.305, 7.932, 25.263], [8.804, 7.931, 25.275], [7.064, 7.894, 23.312], [-0.339, 3.662, 19.589], [1.801, 5.493, 25.324], [2.972, 2.025, 17.025], [3.553, -0.083, 23.508], [8.801, 4.051, 23.799], [7.053, 5.17, 23.504], [5.304, 0.24, 25.322], [9.585, 5.585, 15.61], [5.378, 5.039, 19.754], [3.553, 6.64, 24.895], [3.687, 2.547, 21.164], [0.045, 7.894, 23.312], [7.056, 2.644, 23.315], [8.688, 1.327, 21.478], [2.658, 0.899, 21.156], [8.908, 3.862, 21.674], [0.052, -0.079, 23.506], [1.8, 4.053, 23.802], [3.552, 5.167, 23.509], [2.752, -0.725, 20.165], [3.474, 4.992, 20.209], [5.305, 2.682, 25.27], [1.622, 8.724, 21.426], [7.055, -0.08, 23.503], [5.947, 6.838, 19.647], [5.332, 1.409, 21.378], [0.052, 2.642, 23.319], [1.799, 7.933, 25.263], [5.303, 5.492, 25.322], [7.055, 1.387, 24.897], [5.303, 4.054, 23.799], [5.627, 8.426, 18.527], [3.554, 7.892, 23.312], [8.936, 9.207, 21.629], [1.678, 3.65, 21.643], [6.972, 2.405, 21.154], [8.577, 6.439, 21.159], [8.7, 3.189, 16.764], [7.052, 7.439, 16.959], [7.055, 6.64, 24.895], [2.56, 6.907, 15.372], [8.799, 2.68, 25.273], [-0.163, 7.802, 21.224], [7.906, 1.459, 17.333], [0.05, 6.641, 24.896], [7.589, 9.214, 18.655], [8.8, 5.488, 25.324], [8.803, 9.302, 23.797], [8.803, 0.236, 25.324], [0.051, 5.168, 23.508], [1.026, 1.308, 18.202], [7.428, 1.378, 19.279], [0.342, 6.001, 20.321], [9.006, 7.859, 17.779], [1.803, 2.682, 25.274], [0.052, 1.387, 24.901], [6.642, 8.325, 14.202], [7.5, 0.281, 15.752], [4.624, 2.748, 19.127], [7.603, 6.143, 14.477], [8.931, 8.622, 15.911], [-0.894, 0.58, 17.819], [5.044, 4.817, 17.672], [-0.513, 8.633, 19.395], [8.884, 5.937, 18.446], [7.012, 8.989, 15.766], [0.389, 8.09, 14.761], [5.98, 2.262, 16.782], [2.08, -0.278, 18.363], [8.906, 5.099, 20.06], [1.113, 4.004, 14.558], [1.965, 5.15, 17.667], [8.919, 3.44, 14.045], [3.847, 3.76, 15.561], [2.278, 2.814, 15.345], [0.639, 7.658, 17.214], [7.29, 4.147, 19.739], [2.232, 6.859, 17.07], [-0.681, 3.855, 15.444], [5.435, 9.333, 16.658], [5.432, 3.949, 21.569], [0.649, 2.495, 16.377], [4.566, 3.103, 17.354]]}, "run_times": ["melt and quench of 2 cells with the learned potential PET-MAD, 64 runs (171 atoms): 2,325 to 6,696 s each on 4 vCPUs (AMD EPYC, Intel Xeon).", "r²SCAN relaxation, 127 runs (171 atoms): 141 to 1,203 s each on 16 vCPUs (AMD EPYC, Intel Xeon).", "HSE06 single point, 4 runs (171 atoms): 728 to 1,085 s each on 16 vCPUs (AMD EPYC, Intel Xeon)."]}